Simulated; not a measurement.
{"formula": "Mg2Ag6In", "space_group": "P4_2/mnm", "property": "orbital make-up of the electronic states", "method": {"name": "r²SCAN, with Löwdin's projections of the states", "program": "our DFT code", "known_error": "In our tests on 61 crystals, our DFT code and VASP agreed within 0.05 eV on a centre and 1 point on a share nine times in ten, but another choice of orbitals often changes a share by 10 to 60% of itself, and typically moves a centre by 0.1 eV, or by 0.3 for an early metal's d and 0.7 for a metal's p."}, "notes": ["Our DFT code projects the states on free atoms' orbitals, made orthogonal by Löwdin's method, and our own script averages over energy, so counts and shares are approximate.", "A shell's centre is the mean energy of the middle 80% of its filled states, over all its element's atoms, and its marks are the means around their 10% and 90% points. Its count includes its share of the bonds, so a formally empty shell has one too.", "Energies are from the Fermi level, and states are counted down to −12 eV, or −17 for In 5s and In 5p. A shell may have gaps between its marks, so its centre is a mean and needn't be a level. Weight in a distant band can pull a mark far out, and the centre too.", "Densities of states are of both spins, and are converged to about 5%, except beside narrow peaks and in dips. Those at the Fermi level are averaged over about 0.1 eV, so beside a steep edge they take in its tail.", "These states are calculated without spin–orbit coupling, which would split In 5p."], "caution": "Some of these results are doubtful; see the notes after them.", "values": {"filled_shells": {"Ag 4d": {"electrons_per_atom": 9.9, "centre_eV": -5.17, "lower_mark_eV": -6.3, "upper_mark_eV": -4.1}, "In 5s": {"electrons_per_atom": 1.5, "centre_eV": -6.02, "lower_mark_eV": -8.4, "upper_mark_eV": -1.4}, "In 5p": {"electrons_per_atom": 3.1, "centre_eV": -3.17, "lower_mark_eV": -6.4, "upper_mark_eV": -0.5}}, "states_at_the_fermi_level_per_eV_per_atom": 0.28, "mean_states_per_eV_per_atom_in_ranges_from_the_fermi_level": {"−1.5 to 0 eV": 0.28, "−0.3 to 0 eV": 0.26, "0 to 0.3 eV": 0.29, "0 to 1.5 eV": 0.26}, "shares_at_the_fermi_level_percent": {"In 5p": 24, "Ag 4d": 9, "In 5s": 3, "the rest": 64}, "states_at_the_fermi_level_per_eV_per_atom_of_its_element": {"Ag 4d": 0.038, "In 5s": 0.086, "In 5p": 0.61}}, "structure": {"cell": {"a": 8.719, "c": 4.265}, "sites": [["Mg", "4f", 0.3171, 0.3171, 0], ["Ag", "4g", 0.3428, 0.6572, 0], ["Ag", "8i", 0.011, 0.664, 0], ["In", "2a", 0, 0, 0]], "relaxed_in": "r²SCAN", "starting_structure": "a calculated one from the Alexandria database"}, "ground_state": {"method": "r²SCAN", "program": "our DFT code", "energy_above_hull_meV_per_atom": 8, "magnetic_order": "none"}, "notes_on_the_results": {"notes": ["Within 1.5 eV of the Fermi level the density of states, per eV and atom and averaged over about 0.1 eV, is highest (0.33) at −1.25 eV. Within 1.5 eV of the Fermi level it is lowest (0.22) at +0.85 eV.", "The rest of the states lies in shells that aren't named, such as most elements' outer s, or in no orbital, as between the atoms. At the Fermi level it is so large that the named shells are a poor description. Most metals' empty p shells aren't projected on, so their neighbours' counts and shares take in part of that weight."]}, "run_times": {"this_property": ["Our DFT code, r²SCAN single point with density of states (18 atoms, 128 k-points, 1,024-point k-mesh for the density of states): 97 s on 16 vCPUs (Intel Xeon)."]}}